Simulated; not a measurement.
{"formula": "C8H8N2O4S2", "space_group": "P2_1/c", "property": "orbital make-up of the electronic states", "method": {"name": "r²SCAN+rVV10, with Löwdin's projections of the states", "program": "our DFT code", "known_error": "In our tests on 61 crystals, our DFT code and VASP agreed within 0.05 eV on a centre and 1 point on a share nine times in ten, but another choice of orbitals often changes a share by 10 to 60% of itself, and typically moves a centre by 0.1 eV, or by 0.3 for an early metal's d and 0.7 for a metal's p."}, "notes": ["Our DFT code projects the states on free atoms' orbitals, made orthogonal by Löwdin's method, and our own script averages over energy, so counts and shares are approximate.", "A shell's centre is the mean energy of the middle 80% of its filled states, over all its element's atoms, and its marks are the means around their 10% and 90% points. Its count includes its share of the bonds, so a formally empty shell has one too.", "Energies are from the valence-band top, and states are counted down to −12 eV. A shell may have gaps between its marks, so its centre is a mean and needn't be a level. Weight in a distant band can pull a mark far out, and the centre too.", "The shares of the highest filled and the lowest empty state are means over any states that are degenerate with them. Those within 0.3 eV can differ, since a flatter band nearby can outweigh that state.", "The rest of the states lies in shells that aren't named, such as most elements' outer s, or in no orbital, as between the atoms.", "The remaining notes are on the crystal's structure and ground state.", "In a crystal of molecules, the gap in r²SCAN+rVV10 was typically 35 to 45% narrower than by G₀W₀ in our tests."], "caution": "Some of these results are doubtful; see the notes after them.", "structure": {"cell": {"a": 6.976, "b": 12.026, "c": 6.218, "beta": 104.82}, "sites": [["C", "4e", 0.0096, 0.0633, 0.0052], ["C", "4e", 0.0661, 0.1336, 0.6466], ["C", "4e", 0.3358, 0.1105, 0.9401], ["C", "4e", 0.4039, 0.1499, 0.7435], ["H", "4e", 0.0806, 0.0902, 0.1743], ["H", "4e", 0.1346, 0.6034, 0.5505], ["H", "4e", 0.4834, 0.2288, 0.775], ["H", "4e", 0.4949, 0.0874, 0.6888], ["O", "4e", 0.2224, 0.1655, 0.572], ["O", "4e", 0.4317, 0.0918, 0.1282], ["N", "4e", 0.1324, 0.1006, 0.864], ["S", "4e", 0.1622, 0.6362, 1.007]], "relaxed_in": "r²SCAN+rVV10", "starting_structure": "a measured one from the Crystallography Open Database"}, "values": {"filled_shells": {"C 2p": {"electrons_per_atom": 2.3, "centre_eV": -6.13, "lower_mark_eV": -9.8, "upper_mark_eV": -3.0}, "H 1s": {"electrons_per_atom": 0.6, "centre_eV": -5.62, "lower_mark_eV": -8.6, "upper_mark_eV": -3.0}, "O 2p": {"electrons_per_atom": 4.4, "centre_eV": -4.47, "lower_mark_eV": -8.4, "upper_mark_eV": -1.4}, "N 2p": {"electrons_per_atom": 3.1, "centre_eV": -6.06, "lower_mark_eV": -10.8, "upper_mark_eV": -1.3}, "S 3p": {"electrons_per_atom": 4.3, "centre_eV": -1.29, "lower_mark_eV": -4.8, "upper_mark_eV": -0.1}}, "shares_within_0.3_eV_of_the_valence_band_top_percent": {"S 3p": 85, "O 2p": 5, "C 2p": 4, "N 2p": 3, "the rest": 2}, "shares_within_0.3_eV_of_the_conduction_band_bottom_percent": {"C 2p": 52, "O 2p": 18, "S 3p": 18, "H 1s": 7, "N 2p": 1, "the rest": 5}, "shares_of_the_highest_filled_state_percent": {"S 3p": 86, "O 2p": 5, "C 2p": 4, "N 2p": 3, "the rest": 2}, "shares_of_the_lowest_empty_state_percent": {"C 2p": 53, "O 2p": 17, "S 3p": 17, "H 1s": 7, "N 2p": 1, "the rest": 5}}, "ground_state": {"method": "r²SCAN+rVV10", "program": "our DFT code", "energy_above_hull_meV_per_atom": 242, "magnetic_order": "none"}, "notes_on_the_results": {"notes": ["What a shell has below the lowest energy that is counted, as in the 2s bands of N, O and F, is left out, so its count can be short. That limit may run through a band here, so the marks and centres of N 2p may depend on it.", "The remaining notes are on the crystal's structure and ground state.", "The crystal's relaxation moved far from the starting structure.", "Its cell's c ends 12% shorter than in the measured structure from which it began. The calculation leaves out thermal and zero-point expansion."]}, "run_times": {"this_property": ["Our DFT code, r²SCAN+rVV10 single point with density of states (48 atoms, 48 k-points, 405-point k-mesh for the density of states): 80 s on 16 vCPUs (AMD EPYC)."]}}